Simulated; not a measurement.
{"formula": "Ca6Si2O", "space_group": "P2_1/c", "property": "electric field gradients and quadrupole couplings", "method": {"name": "r²SCAN", "program": "dft", "known_error": "In our tests on 74 crystals, 83 quadrupole couplings of various elements lay typically 10% from the measured ones, and within 25% four times in five, though small ones can be far off."}, "notes": ["The gradients are for atoms at rest. Vzz is the tensor's principal value of largest size. A coupling is the size of eQVzz/h, for the isotope's tabulated quadrupole moment Q (Stone, IAEA, INDC(NDS)-0833, 2021). A site's number counts its element's sites in the structure's order."], "caution": "Some of these results are doubtful; see the notes after them.", "values": {"sites": {"Ca1": {"Vzz_1e21_V_per_m2": -2.29, "asymmetry": 0.85, "isotope": "43Ca", "quadrupole_coupling_size_MHz": 2.26, "highest_NQR_line_MHz": 0.447}, "Ca2": {"Vzz_1e21_V_per_m2": -1.86, "asymmetry": 0.65, "isotope": "43Ca", "quadrupole_coupling_size_MHz": 1.84, "highest_NQR_line_MHz": 0.376}, "Ca3": {"Vzz_1e21_V_per_m2": -1.86, "asymmetry": 0.57, "isotope": "43Ca", "quadrupole_coupling_size_MHz": 1.84, "highest_NQR_line_MHz": 0.38}, "Si": {"Vzz_1e21_V_per_m2": 1.58, "asymmetry": 0.75}, "O": {"Vzz_1e21_V_per_m2": -0.46, "asymmetry": 0.8, "Vzz_axis": "at 40° to its shortest bond (to Ca)", "isotope": "17O", "quadrupole_coupling_size_MHz": 0.283, "highest_NQR_line_MHz": 0.077}}}, "structure": {"cell": {"a": 6.769, "b": 6.882, "c": 11.75, "beta": 125.12}, "sites": [["Ca", "4e", 0.1768, 0.0134, 0.2445], ["Ca", "4e", 0.238, 0.7159, 0.0353], ["Ca", "4e", 0.3201, 0.2035, 0.0363], ["Si", "4e", 0.2598, 0.0408, 0.7503], ["O", "2a", 0, 0, 0]], "relaxed_in": "r²SCAN", "starting_structure": "a calculated one from the Alexandria database"}, "ground_state": {"method": "r²SCAN", "program": "dft", "energy_above_hull_meV_per_atom": 67, "magnetic_order": "none"}, "notes_on_the_results": {"notes": ["By Löwdin's projections, O's p orbital along the axis of Vzz holds 1.70 electrons, and the two across it 1.69 each on average. These counts move charge from anions to cations, so they compare only between sites with like neighbours, and to about 0.03 electron. In our tests an imbalance of under 0.2 electron followed the gradient poorly.", "Where the asymmetry is near 1, Vzz's sign and axis say little.", "The remaining notes are on the crystal's structure and ground state.", "In r²SCAN, a gap as narrow as this crystal's is often half the real one, or less."]}, "run_times": {"this_property": ["r²SCAN single point with electric field gradients (18 atoms, 96 k-points): 9 s on 16 vCPUs (AMD EPYC).", "r²SCAN single point (18 atoms, 96 k-points): 11 s on 16 vCPUs (AMD EPYC).", "Together these used 5.3 vCPU-minutes."]}}